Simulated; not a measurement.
{"formula": "SmAuSb2", "space_group": "P4/nmm", "property": "Bader charges", "method": {"name": "r²SCAN+rVV10, with Bader's analysis of the density", "program": "our DFT code", "known_error": "In our tests on ten compounds of lanthanides with 4f in the core, our DFT code's charge on the lanthanide was 0.03 to 0.08 e higher than VASP's, and no other element's differed by more."}, "notes": ["Sites are numbered by element in the order of the structure's list, and are given only where an element's atoms differ by 0.05 e or more.", "A Bader charge is not an oxidation state: in a salt it's usually smaller, and in an alloy it also counts how the atoms share the space.", "Our own script averages the atoms' charges, and gives any maximum of the density on a bond between two like atoms of a non-metal or metalloid to those atoms.", "Electrons between the atoms, as in an electride, count as an atom's unless the density has a maximum there.", "The values leave out spin–orbit coupling.", "The remaining notes are on the crystal's structure and ground state.", "Sm is calculated as trivalent, with its 4f electrons held in the core, so their moment and levels are left out. Its PAW file is pslibrary's, regenerated with an added f projector that was set by agreement with VASP.", "The ground state's values with spin–orbit coupling are our DFT code's without it, plus the changes that VASP finds in r²SCAN, since our DFT code can't add it with our PAW files that hold 4f electrons in the core."], "values": {"mean_charges_e": {"Sm": 1.54, "Au": -0.58, "Sb": -0.48}, "charges_of_unlike_sites_e": {"Sb1": -0.57, "Sb2": -0.4}, "mean_basin_volumes_Å3": {"Sm": 19.1, "Au": 22.0, "Sb": 28.4}}, "structure": {"origin_choice": 2, "cell": {"a": 4.365, "c": 10.275}, "sites": [["Sm", "2c", 0.25, 0.25, 0.2568], ["Au", "2a", 0.75, 0.25, 0], ["Sb", "2b", 0.75, 0.25, 0.5], ["Sb", "2c", 0.25, 0.25, 0.8219]], "relaxed_in": "r²SCAN+rVV10", "starting_structure": "a calculated one from the Materials Project"}, "ground_state": {"method": "r²SCAN+rVV10", "program": "our DFT code", "energy_above_hull_meV_per_atom": 41, "magnetic_order_without_4f_moments": "none"}, "notes_on_the_results": {"notes": ["The remaining notes are on the crystal's structure and ground state.", "Only estimates put some other structures of this formula higher, so one may still be lower. They rest on stored DFT results in VASP's r²SCAN, shifted by a fit to the scale of our DFT code's r²SCAN+rVV10. Only the shift depends on structures that a learned potential relaxed."]}, "run_times": {"this_property": ["Our DFT code, r²SCAN+rVV10 single point with Bader charges (8 atoms, 432 k-points): 30 s on 4 vCPUs (AMD EPYC)."]}}